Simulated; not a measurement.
{"formula": "ZrCuSiAs", "space_group": "P4/nmm", "property": "plasma frequency and Fermi velocity", "method": {"name": "r²SCAN", "program": "The DFT code and BoltzTraP2 26.3.1", "known_error": "In our tests on 28 metals, its plasma frequencies missed the measured ones by 13% in the median and were mostly too high, most of all in the magnets Fe and FeSn, at 1.7 and 2.6 times the measured."}, "notes": ["BoltzTraP2 interpolated the bands from 980 irreducible k-points. The sums over the Fermi surface are at 300 K, without spin–orbit coupling. The plasma frequency is Drude's, unscreened. All electrons are taken to have one mean free path λ, which isn't calculated. Correlations that make electrons heavier are left out."], "values": {"plasma_frequency_eV": 3.34, "rms_fermi_velocity_1e5_m_per_s": 6.81, "resistivity_times_mean_free_path_1e-16_ohm_m2": 31.5, "lowest_plasma_frequency_eV": 2.09, "highest_plasma_frequency_eV": 3.81, "resistivity_times_mean_free_path_along_best_axis_1e-16_ohm_m2": 25.3, "resistivity_times_mean_free_path_along_worst_axis_1e-16_ohm_m2": 62.0}, "structure": {"origin_choice": 2, "cell": {"a": 3.65, "c": 9.707}, "sites": [["Zr", "2c", 0.25, 0.25, 0.2785], ["Cu", "2a", 0.75, 0.25, 0], ["Si", "2b", 0.75, 0.25, 0.5], ["As", "2c", 0.25, 0.25, 0.8245]], "relaxed_in": "r²SCAN", "starting_structure": "a calculated one from the Materials Project"}, "ground_state": {"method": "r²SCAN", "program": "dft", "energy_above_hull_meV_per_atom": 14, "magnetic_order": "none"}, "notes_on_the_results": {"notes": ["The plasma frequency is 3.81 eV in the ab plane and 2.09 along c, with a root mean square of 3.34.", "The resistivity times λ is 25.3 × 10⁻¹⁶ Ω m² in the ab plane and 62.0 along c, with a harmonic mean of 31.5."]}, "run_times": {"this_property": ["r²SCAN single point with band energies, 2 runs (8 atoms, 324 k-points): 13 s (bands at 72 k-points) and 17 s (bands at 164 k-points) on 4 vCPUs (AMD EPYC).", "r²SCAN single point with band energies, 5 runs (8 atoms, 324 k-points): from 7 s (bands at 385 k-points) to 14 s (bands at 980 k-points) on 16 vCPUs (AMD EPYC), summing to 46 s.", "BoltzTraP2, band interpolation and Boltzmann transport, 4 runs (8 atoms, 4 bands): from 5 s (72 irreducible k-points) to 10 s (980 irreducible k-points) on 4 vCPUs (AMD EPYC), summing to 26 s.", "Together these used 16 vCPU-minutes."]}}